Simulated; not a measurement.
{"formula": "Ba3MgTa2O9", "space_group": "P-3m1", "property": "point defect", "of": {"defect": "Li on Mg's site"}, "method": {"name": "r²SCAN supercell at one k-point, searched from several starting structures in PBEsol, corrected for its size, and set against HSE06's band edges", "program": "VASP 6.6.1, with our DFT code for the band edges and the permittivity, and pydefect 0.10.1 for the correction", "known_error": "Twenty-four acceptors' levels were 0.26 eV from measured ones on average, and mostly too deep, and localised holes were up to 0.8 eV too deep; formation energies were 0.5 eV off for Schottky and Frenkel pairs, nearly all in halides, and a like calculation of neutral oxygen vacancies was 0.8 eV off."}, "notes": ["Charges from +3 to −1 were calculated, in a supercell of 90 atoms whose images lie 10.0 Å apart. There, at one mean-value k-point, away from Γ, VASP relaxed 15 defect structures with PBEsol, and then, with r²SCAN, the best at each charge that the defect held. A relaxation stops, often at its first step in the second functional, once it is predicted to gain under 4 meV more in the first or 8 meV in the second, and that gain is counted. One that runs out of steps may have up to 50 meV left. The size correction (after Kumagai and Oba) uses a static permittivity of 23 to 30 by axis.", "Only the nearest neighbours are listed, so longer bonds may be left out. In such a compound of Ta, HSE06's gap may be too wide as well as too narrow, and the levels' depths err with it. The edges' error also passes into the formation energies of charged states, and of those with a shallow or localised carrier.", "The remaining notes are on the crystal's structure and ground state.", "In a wide-gap oxide of Ti, V, Nb, Ta, Mo or W, the gap in r²SCAN is typically 0 to 15% below the measured edge of absorption, by our tests."], "caution": "Some of these results are doubtful; see the notes after them.", "structure": {"cell": {"a": 5.781, "c": 7.103}, "sites": [["Ba", "1a", 0, 0, 0], ["Ba", "2d", "1/3", "2/3", 0.3363], ["Mg", "1b", 0, 0, 0.5], ["Ta", "2d", "1/3", "2/3", 0.823], ["O", "3e", 0.5, 0, 0], ["O", "6i", 0.1719, 0.8281, 0.6752]], "relaxed_in": "r²SCAN", "starting_structure": "a measured one from the Crystallography Open Database"}, "values": {"host_band_gap_eV": 4.86, "stable_charges": null, "transition_levels": [{"charges": "+2/+1", "above_valence_band_eV": null, "below_conduction_band_eV": null}, {"charges": "+1/0", "above_valence_band_eV": null, "below_conduction_band_eV": null}, {"charges": "0/-1", "above_valence_band_eV": 0.67, "below_conduction_band_eV": 4.19, "kind": "hole localised at the defect"}], "formation_energy_with_fermi_level_at_valence_band_top_eV": {"+2": 0.03, "+1": null, "0": 1.23, "-1": 1.9}, "formation_energy_with_fermi_level_in_mid_gap_eV": -0.53, "growth_for_these_energies": {"favours_the_defect": "most", "chemical_potentials_from_elements_at_0_K_eV": {"Li": -2.42, "Mg": -5.32}, "in_equilibrium_with": ["O₂ gas at 1000 K and 1 bar", "solid Li₂O from the Materials Project", "solid LiBa₃TaO₆ (structure by analogy)", "solid LiBa₄Ta₃O₁₂ from the Materials Project"]}, "unpaired_electrons": {"+2": 1, "+1": 0, "0": 1, "-1": 0}, "capture_of_a_carrier": {"charge_before": 0, "captures": "electron", "zero_phonon_line_eV": 4.19, "relaxation_energy_eV": 1.28, "mean_phonon_energy_meV": 52, "huang_rhys_factor": 24.6, "classical_barrier_to_nonradiative_capture_eV": 1.65, "emission_peak_if_radiative_eV": 2.91, "emission_width_at_300_K_eV": 0.7}}, "ground_state": {"method": "r²SCAN", "program": "our DFT code", "energy_above_hull_meV_per_atom": 0, "magnetic_order": "none"}, "notes_on_the_results": {"notes": ["Aligned by the mean electrostatic potential, HSE06's valence-band top lies 0.75 eV below r²SCAN's, and its conduction-band bottom 0.28 eV above r²SCAN's, whose gap is 3.83 eV with the supercell's settings. These values leave out spin–orbit coupling, which narrows the ground state's gap by 0.09 eV. Unless it is said below, a deep level stays put while those edges move, so its depth changes by that edge's shift.", "At the level (0/−1) the hole is localised on a pair of O that were 2.79 Å apart. Its energy is taken from the orbital that it empties, in the distorted cell with that orbital filled, since r²SCAN would spread it out, and moves with the valence-band top from r²SCAN to HSE06.", "At a charge of −1, it has 6 O at 2.12 to 2.23 Å, where Mg had 6 O at 2.12 Å. At a charge of +2, with one unpaired electron and 81% of the atoms' spin on two O, it has 4 O at 1.90 to 2.00 Å, where Mg had 6 O at 2.12 Å (of which 2 O are now 2.34 to 2.44 Å away), and lies 0.5 Å off the site, and one O atom has moved 1.6 Å off its site, and two O have formed a bond of 1.37 Å. At a charge of 0 the defect has the localised hole. It is shared by two O, which close from 2.79 to 2.52 Å and hold 59% and 27% of its orbital.", "At a charge of +1 it or the atoms near it can rearrange, but the best such structure that was found misses being stable by 0.73 eV where it comes nearest: it has 6 O at 1.97 to 2.28 Å, where Mg had 6 O at 2.12 Å, and lies 0.3 Å off the site, and 2 O atoms have moved 0.7 Å off their sites, and two O have formed a bond of 1.56 Å.", "At a charge of 0 the defect can capture an electron from the conduction-band bottom, which frees 4.19 eV. The atoms then move, by 3.0 amu^½ Å in mass-weighted distance, and give 1.28 eV to phonons, so the emission peaks at 2.91 eV. Of that relaxation, 0.31 eV is the correction for the cell's size, mostly for the ions' polarisation beyond it. The motion and its forces are only those within the cell. By the forces that set off that motion, the phonons' mean energy is 52 meV, and so the Huang–Rhys factor is 25. That makes the band 0.61 eV wide at half its height in the cold, and 0.70 eV at 300 K. The two states' parabolas cross 1.7 eV up, which is the classical barrier to capture without light. Any error in HSE06's gap passes into these energies. Stiff modes rule the phonons' mean energy, so the Huang–Rhys factor is a lower bound. In our tests in GaN, this method's emission peaks were 0.15 to 0.9 eV too low.", "The closed shell at a charge of +1 came out unstable beside a stable open one, from whose structure it wasn't started. So a lower form or spin of it may have been missed, and its energy and levels aren't settled. By this method a hole also traps itself in the perfect crystal, by 0.50 eV, so no more than the rest of its depth binds it to the defect.", "These numbers aren't settled, and are only for information. The charges that came out stable are +2, 0 and −1. With the Fermi level at the valence-band top, the formation energy came out at 1.36 eV at a charge of +1. Counted from the valence-band top, the runs put the level (+2/0) at 0.60 eV.", "O₂ is taken as no richer than at 1000 K and 1 bar, and all else is at 0 K. With the Fermi level less than 2.96 eV below the conduction-band bottom its energy is below zero, so it would form until it had pushed the Fermi level back."]}, "run_times": {"this_property": ["Our DFT code, r²SCAN single point (15 atoms, 4×4×4 k-mesh): 9 s on 4 vCPUs (AMD EPYC).", "Our DFT code, HSE06 single point with band energies (15 atoms, 36 k-points, bands at 1 k-point): 26 s on 16 vCPUs (AMD EPYC).", "Our DFT code, r²SCAN single point with band energies (15 atoms, 100 k-points, bands at 4 k-points): 12 s on 4 vCPUs (AMD EPYC).", "Our DFT code, r²SCAN DFPT Γ-point phonons, permittivity and Born charges with their ground state (15 atoms, 4×4×4 k-mesh, further k-points of its own for the field's response): 30 s on 16 vCPUs (AMD EPYC).", "pydefect, finite-size charge corrections, 20 runs: 2 to 4 s each on 4 vCPUs, summing to 51 s.", "Its runs, timed or not, include those on the perfect crystal, and any on an element, but not those behind its hull of competing phases."]}}